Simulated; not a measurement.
{"series": "Exchange of hydroxide, oxide or water for H₄SiO₄, to give Ge(IV) with n × silicate, at a net charge of −2", "what_changes": "the number of ligands, n", "about": "These values are gathered from the members' own records, and the series may have further members that aren't given here. A pair of members is compared in the methods that have both. The methods disagree on it if two put it in opposite orders, each by more than any stated margin, and it's otherwise too close to tell if one is within that margin. Signs are counted likewise. A percentage is null where the mean size is within the margin. Agreement between methods doesn't show that they're right.", "quantities": [{"quantity": "log₁₀ K of exchange, with 12 outer waters", "methods_and_checks": ["Single points in def2-TZVPD and SMD water, with any CCSD(T) in a local approximation (DLPNO) and near its basis limit, on B3LYP-D4's structures and vibrations of the lowest forms that a learned potential proposed, at 25 °C. Any CCSD(T) has ωB97M-V's outer waters. All methods share their arrangements, which scatter by about 6 kJ/mol a solute, so small differences between members may be chance. We found too few measured constants of this sort to check it. As a rough guide, this is the check of our binding constants. Against 553 binding constants that were measured, or follow from measured constants, ωB97M-V's values with 12 outer waters were 2.5 powers of ten off on average (50% of their mean size), with a mean error of +1.8."], "members": [{"member": "n = 1", "note": "[Ge(OH)₆]²⁻ + H₄SiO₄ ⇌ [Ge(H₂SiO₄)(OH)₄]²⁻ + 2 H₂O.", "ωB97M-V": 2.2, "PBE0-D3(BJ)": 3.2, "r²SCAN-D4": 0.9, "CCSD(T)": 5.0}, {"member": "n = 2", "note": "[Ge(H₂SiO₄)(OH)₄]²⁻ + H₄SiO₄ ⇌ [Ge(H₃SiO₄)₂(OH)₄]²⁻.", "ωB97M-V": 2.5, "PBE0-D3(BJ)": 0.5, "r²SCAN-D4": 0.9}], "agreement": {"margin": 0.5, "all methods": {"on_each_member's_sign": {"agree": 1, "disagree": 0, "too_close_to_tell": 1}, "on_each_pair's_order": {"agree": 0, "disagree": 0, "too_close_to_tell": 1}}, "PBE0-D3(BJ) against ωB97M-V": {"on_each_member's_sign": {"agree": 1, "disagree": 0, "too_close_to_tell": 1}, "on_each_pair's_order": {"agree": 0, "disagree": 0, "too_close_to_tell": 1}, "mean_difference": -0.5, "mean_absolute_difference_as_percent_of_the_mean_size": 63.8, "mean_absolute_difference_in_changes_between_members_as_percent_of_their_mean_size": null}, "r²SCAN-D4 against ωB97M-V": {"on_each_member's_sign": {"agree": 2, "disagree": 0}, "on_each_pair's_order": {"agree": 0, "disagree": 0, "too_close_to_tell": 1}, "mean_difference": -1.45, "mean_absolute_difference_as_percent_of_the_mean_size": 61.7, "mean_absolute_difference_in_changes_between_members_as_percent_of_their_mean_size": null}}}, {"quantity": "log₁₀ K of exchange, with no outer waters", "methods_and_checks": ["Single points in def2-TZVPD and SMD water, with any CCSD(T) in a local approximation (DLPNO) and near its basis limit, on B3LYP-D4's structures and vibrations of the lowest forms that a learned potential proposed, at 25 °C. Each species' form was chosen by ωB97M-V, allowing for outer waters, and so needn't be its lowest without them, or in another method. We found too few measured constants of this sort to check it. As a rough guide, this is the check of our binding constants. Against 553 binding constants that were measured, or follow from measured constants, ωB97M-V's values with no outer waters were 9.3 powers of ten off on average (185% of their mean size), with a mean error of +9.3."], "members": [{"member": "n = 1", "note": "[Ge(OH)₆]²⁻ + H₄SiO₄ ⇌ [Ge(H₂SiO₄)(OH)₄]²⁻ + 2 H₂O.", "ωB97M-V": 6.4, "PBE0-D3(BJ)": 7.5, "r²SCAN-D4": 6.3, "LC-ωPBE-D3(BJ)": 7.6, "CCSD(T)": 9.2}, {"member": "n = 2", "note": "[Ge(H₂SiO₄)(OH)₄]²⁻ + H₄SiO₄ ⇌ [Ge(H₃SiO₄)₂(OH)₄]²⁻.", "ωB97M-V": 4.6, "PBE0-D3(BJ)": 4.3, "r²SCAN-D4": 5.7, "LC-ωPBE-D3(BJ)": 4.0}], "agreement": {"margin": 0.5, "all methods": {"on_each_member's_sign": {"agree": 2, "disagree": 0}, "on_each_pair's_order": {"agree": 1, "disagree": 0}}, "PBE0-D3(BJ) against ωB97M-V": {"on_each_member's_sign": {"agree": 2, "disagree": 0}, "on_each_pair's_order": {"agree": 1, "disagree": 0}, "mean_difference": 0.4, "mean_absolute_difference_as_percent_of_the_mean_size": 12.7, "mean_absolute_difference_in_changes_between_members_as_percent_of_their_mean_size": 77.8}, "r²SCAN-D4 against ωB97M-V": {"on_each_member's_sign": {"agree": 2, "disagree": 0}, "on_each_pair's_order": {"agree": 1, "disagree": 0}, "mean_difference": 0.5, "mean_absolute_difference_as_percent_of_the_mean_size": 10.9, "mean_absolute_difference_in_changes_between_members_as_percent_of_their_mean_size": 66.7}, "LC-ωPBE-D3(BJ) against ωB97M-V": {"on_each_member's_sign": {"agree": 2, "disagree": 0}, "on_each_pair's_order": {"agree": 1, "disagree": 0}, "mean_difference": 0.3, "mean_absolute_difference_as_percent_of_the_mean_size": 16.4, "mean_absolute_difference_in_changes_between_members_as_percent_of_their_mean_size": 100.0}}}, {"quantity": "the product's shortest bond from the centre to that ligand, in Å", "methods_and_checks": ["B3LYP-D4 in C-PCM water, with no outer waters. Each species' form was chosen by ωB97M-V, allowing for outer waters, and so needn't be its lowest without them, or in another method."], "members": [{"member": "n = 1", "note": "In [Ge(H₂SiO₄)(OH)₄]²⁻.", "B3LYP-D4": 1.902}, {"member": "n = 2", "note": "In [Ge(H₃SiO₄)₂(OH)₄]²⁻.", "B3LYP-D4": 1.922}]}]}